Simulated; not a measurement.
{"formula": "Ti2MnNi2Al5", "space_group": "P4/mbm", "property": "orbital make-up of the electronic states", "method": {"name": "r²SCAN, with Löwdin's projections of the states", "program": "our DFT code", "known_error": "In our tests on 61 crystals, our DFT code and VASP agreed within 0.05 eV on a centre and 1 point on a share nine times in ten, but another choice of orbitals often changes a share by 10 to 60% of itself, and typically moves a centre by 0.1 eV, or by 0.3 for an early metal's d and 0.7 for a metal's p."}, "notes": ["Our DFT code projects the states on free atoms' orbitals, made orthogonal by Löwdin's method, and our own script averages over energy, so counts and shares are approximate.", "A shell's centre is the mean energy of the middle 80% of its filled states, over all its element's atoms, and its marks are the means around their 10% and 90% points. Its count includes its share of the bonds, so a formally empty shell has one too.", "Energies are from the Fermi level, and states are counted down to −12 eV, or −17 for Ti 3d and Al 3p. A shell may have gaps between its marks, so its centre is a mean and needn't be a level. Weight in a distant band can pull a mark far out, and the centre too.", "Densities of states are of both spins, and are converged to about 5%, except beside narrow peaks and in dips. Those at the Fermi level are averaged over about 0.1 eV, so beside a steep edge they take in its tail.", "The rest of the states lies in shells that aren't named, such as most elements' outer s, or in no orbital, as between the atoms. Most metals' empty p shells aren't projected on, so their neighbours' counts and shares take in part of that weight.", "The remaining notes are on the crystal's structure and ground state.", "r²SCAN can give a metal moments that are too large, or that the real one lacks, and can choose the wrong order."], "caution": "The crystal's structure or ground state is in some doubt; see the notes after the results.", "values": {"filled_shells": {"Ti 3d": {"electrons_per_atom": 2.9, "centre_eV": -1.93, "lower_mark_eV": -4.7, "upper_mark_eV": -0.3}, "Mn 3d": {"electrons_per_atom": 5.7, "centre_eV": -2.82, "lower_mark_eV": -4.3, "upper_mark_eV": -0.9}, "Ni 3d": {"electrons_per_atom": 8.9, "centre_eV": -2.76, "lower_mark_eV": -4.0, "upper_mark_eV": -1.5}, "Al 3p": {"electrons_per_atom": 2.5, "centre_eV": -3.83, "lower_mark_eV": -7.7, "upper_mark_eV": -1.0}}, "states_at_the_fermi_level_per_eV_per_atom": 0.46, "mean_states_per_eV_per_atom_in_ranges_from_the_fermi_level": {"−1.5 to 0 eV": 0.53, "−0.3 to 0 eV": 0.37, "0 to 0.3 eV": 0.65, "0 to 1.5 eV": 0.76}, "shares_at_the_fermi_level_percent": {"Ti 3d": 44, "Al 3p": 17, "Ni 3d": 15, "Mn 3d": 13, "the rest": 11}, "states_at_the_fermi_level_per_eV_per_atom_of_its_element": {"Ti 3d": 1.03, "Mn 3d": 0.59, "Ni 3d": 0.35, "Al 3p": 0.16}}, "structure": {"cell": {"a": 8.658, "c": 3.829}, "sites": [["Ti", "4g", 0.1795, 0.6795, 0], ["Mn", "2a", 0, 0, 0], ["Ni", "4g", 0.3829, 0.8829, 0], ["Al", "2c", 0, 0.5, 0.5], ["Al", "8j", 0.0647, 0.2081, 0.5]], "relaxed_in": "r²SCAN", "starting_structure": "a calculated one from the Alexandria database"}, "ground_state": {"method": "r²SCAN", "program": "our DFT code", "energy_above_hull_meV_per_atom": 76, "magnetic_order": "antiferromagnetic", "kind_of_order_is_decided_in_this_method": false}, "notes_on_the_results": {"notes": ["Within 1.5 eV of the Fermi level the density of states, per eV and atom and averaged over about 0.1 eV, is highest (1.02) at the upper end of that range. Within 1.5 eV of the Fermi level it is lowest (0.36) at −0.15 eV.", "The remaining notes are on the crystal's structure and ground state.", "The magnetic order is undecided, since the lowest states are too close to rank with confidence."]}, "run_times": {"this_property": ["Our DFT code, r²SCAN single point with density of states (20 atoms, 144 k-points, 1,088-point k-mesh for the density of states, spin-polarised): 56 s on 16 vCPUs (AMD EPYC)."]}}